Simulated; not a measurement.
{"formula": "CaYPtSi3", "space_group": "Imm2", "property": "Bader charges", "method": {"name": "r²SCAN, with Bader's analysis of the density", "program": "our DFT code", "known_error": "In our tests on over 100 crystals, our DFT code's and VASP's mean charges of an element differed by 0.01 e in the median, and by about 0.3 e at most, in perchlorates, where our DFT code's match a calculation with all the electrons."}, "notes": ["Sites are numbered by element in the order of the structure's list, and are given only where an element's atoms differ by 0.05 e or more.", "A Bader charge is not an oxidation state: in a salt it's usually smaller, and in an alloy it also counts how the atoms share the space.", "Our own script averages the atoms' charges, and gives any maximum of the density on a bond between two like atoms of a non-metal or metalloid to those atoms.", "Electrons between the atoms, as in an electride, count as an atom's unless the density has a maximum there.", "The values leave out spin–orbit coupling."], "structure": {"cell": {"a": 3.906, "b": 4.197, "c": 14.406}, "sites": [["Ca", "2a", 0, 0, 0], ["Y", "2b", 0, 0.5, 0.2542], ["Pt", "2a", 0, 0, 0.5865], ["Si", "2a", 0, 0, 0.4222], ["Si", "2b", 0, 0.5, 0.6678], ["Si", "2b", 0, 0.5, 0.8296]], "relaxed_in": "r²SCAN", "starting_structure": "a calculated one, made by putting other elements into a structure from the Materials Project or the Crystallography Open Database and relaxing it with the learned potential PET-OMat"}, "values": {"mean_charges_e": {"Ca": 1.41, "Y": 1.7, "Pt": -1.75, "Si": -0.45}, "charges_of_unlike_sites_e": {"Si1": -0.39, "Si2": 0.02, "Si3": -0.98}, "mean_basin_volumes_Å3": {"Ca": 12.9, "Y": 15.6, "Pt": 27.7, "Si": 20.6}}, "ground_state": {"method": "r²SCAN", "program": "our DFT code", "energy_above_hull_meV_per_atom": 80, "magnetic_order": "none"}, "run_times": {"this_property": ["Our DFT code, r²SCAN single point with Bader charges (6 atoms, 800 k-points): 25 s on 4 vCPUs (AMD EPYC)."]}}